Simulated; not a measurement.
{"series": "The hops that limit the travel of guests between the sites in zinc-blende BN, at the charge +1", "what_changes": "the guest", "about": "These values are gathered from the members' own records, and the series may have further members that aren't given here. A pair of members is compared in the methods that have both. The methods disagree on it if two put it in opposite orders, each by more than any stated margin, and it's otherwise too close to tell if one is within that margin. Signs are counted likewise. A percentage is null where the mean size is within the margin. Agreement between methods doesn't show that they're right.", "quantities": [{"quantity": "the migration volume, in Å³", "methods_and_checks": ["Plane-wave PAW DFT, from supercells' stresses, with each method on its own lattice. This kind missed its check against measurements. The main methods missed five measured migration volumes, all small, by 93% of their mean size on average. Only one was in a host with a gap, germanium, where r²SCAN has the right sign but over twice the size. No saddle's anisotropy was checked. A migration volume can depend on the supercell's size, mostly in oxides and Ge. In r²SCAN a larger supercell changed 13 of 77 migration volumes by over 10% and 0.5 Å³, with a median of 19% among those. Ten of them were among the 32 in oxides, and two among the five in Ge."], "members": [{"member": "an interstitial Ag", "note": "In its lowest form the added Ag has taken a site of B, and the atom between the sites is the B that it ousted.", "r²SCAN": 2.3, "HSE06": 2.3, "PBEsol": 2.9}, {"member": "an interstitial Al", "note": "The atom that moves most is B. In its lowest form the added Al has taken a site of B, and the lattice nearby has made room for the B that it ousted.", "r²SCAN": -4.3, "HSE06": -4.3, "PBEsol": -4.4}, {"member": "an interstitial Au", "note": "In its lowest form the added Au has taken a site of N, and the lattice nearby has made room for the N that it ousted.", "r²SCAN": 2.7, "HSE06": 2.5, "PBEsol": 2.6}, {"member": "an interstitial Br", "note": "In its lowest form the added Br has taken a site of N, and the lattice nearby has made room for the N that it ousted.", "r²SCAN": 0.9, "HSE06": 0.6, "PBEsol": 0.5}, {"member": "an interstitial Cl", "note": "In its lowest form the added Cl has taken a site of N, and the lattice nearby has made room for the N that it ousted.", "r²SCAN": -1.3, "HSE06": -1.4, "PBEsol": -1.2}, {"member": "an interstitial Co", "r²SCAN": 1.4, "HSE06": 2.4, "PBEsol": 1.2}, {"member": "an interstitial Cu", "r²SCAN": -1.2, "HSE06": -1.3, "PBEsol": -1.1}, {"member": "an interstitial F", "r²SCAN": 2.4, "HSE06": 2.6, "DD-r²SCAN": 2.7}, {"member": "an interstitial Ga", "note": "The atom that moves most is B. In its lowest form the added Ga has taken a site of B, and the lattice nearby has made room for the B that it ousted.", "r²SCAN": 0.2, "HSE06": 0.2, "PBEsol": 0.1}, {"member": "an interstitial H", "r²SCAN": -1.7, "HSE06": -1.6, "PBEsol": -1.4}, {"member": "an interstitial In", "note": "The atom that moves most is B. In its lowest form the added In has taken a site of B, and the lattice nearby has made room for the B that it ousted.", "r²SCAN": 0.7, "HSE06": 0.5, "PBEsol": 0.6}, {"member": "an interstitial K", "r²SCAN": 2.2, "HSE06": 2.2, "PBEsol": 2.1}, {"member": "an interstitial Li", "r²SCAN": 1.1, "HSE06": 1.0, "PBEsol": 1.1}, {"member": "an interstitial Na", "r²SCAN": 3.5, "HSE06": 3.5, "PBEsol": 3.2}, {"member": "an interstitial P", "note": "In its lowest form the added P has taken a site of B, and the lattice nearby has made room for the B that it ousted.", "r²SCAN": 1.5, "HSE06": 1.5, "PBEsol": 1.3}, {"member": "an interstitial Ru", "r²SCAN": -1.6, "HSE06": -1.0, "PBEsol": -1.4}], "agreement": {"margin": 0.7, "all methods": {"on_each_member's_sign": {"agree": 13, "disagree": 0, "too_close_to_tell": 3}, "on_each_pair's_order": {"agree": 89, "disagree": 0, "too_close_to_tell": 31}}, "HSE06 against r²SCAN": {"on_each_member's_sign": {"agree": 13, "disagree": 0, "too_close_to_tell": 3}, "on_each_pair's_order": {"agree": 92, "disagree": 0, "too_close_to_tell": 28}, "mean_difference": 0.0562, "mean_absolute_difference_as_percent_of_the_mean_size": 10.0, "mean_absolute_difference_in_changes_between_members_as_percent_of_their_mean_size": 13.2}, "PBEsol against r²SCAN": {"on_each_member's_sign": {"agree": 12, "disagree": 0, "too_close_to_tell": 3}, "on_each_pair's_order": {"agree": 81, "disagree": 0, "too_close_to_tell": 24}, "mean_difference": -0.02, "mean_absolute_difference_as_percent_of_the_mean_size": 10.9, "mean_absolute_difference_in_changes_between_members_as_percent_of_their_mean_size": 11.6}}}]}